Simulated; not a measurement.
{"formula": "PaU2O8", "space_group": "Pmma", "property": "band gap", "method": {"name": "HSE06, without phonons or spin–orbit coupling", "program": "dft", "known_error": "We have no test on such magnets, and in our tests on four magnetic dioxides of actinides HSE06 missed the measured gap by 0.3 eV on average."}, "notes": ["Whether the gap is direct is judged in the zone of the magnetic cell, which is twice as large as the crystal's primitive cell and folds its bands.", "HSE06 with spin–orbit coupling isn't set up here for magnets.", "Spin–orbit coupling, which is left out, splits a partly filled f shell, and may change this gap markedly.", "The remaining notes are on the crystal's structure and ground state.", "Few compounds of Pa have been made, so a missing competing phase is likelier than usual.", "A partly filled 5f shell has several states in r²SCAN, and a calculation can end in one that is up to 0.1 eV per atom above the lowest, with another gap and another ranking of the magnetic orders.", "The ground state's moments on uranium are the spins alone, without the orbital moments that spin–orbit coupling brings. The real moments on uranium, and their order, may be quite different, or they may vanish.", "r²SCAN puts the filled 5f levels of uranium too high and the empty ones too low, so the real gap may be much wider than r²SCAN's, as it was by 1.5 to 2 eV in our tests of three dioxides.", "The ground state's band edges weren't searched for again with spin–orbit coupling, so its gap with that may be too wide. The ground state's two gaps alone don't show whether spin–orbit coupling has inverted the bands.", "r²SCAN can choose the wrong magnetic order, or give one to a crystal that really has none."], "values": {"band_gap_eV": 2.57, "gap_type": "direct", "least_direct_gap_eV": 2.57, "band_gap_with_spin_orbit_eV": null}, "structure": {"cell": {"a": 7.145, "b": 4.159, "c": 11.478}, "sites": [["Pa", "2e", 0.25, 0, 0.0666], ["U", "2e", 0.25, 0, 0.4305], ["U", "2e", 0.25, 0, 0.7481], ["O", "2e", 0.25, 0, 0.2521], ["O", "2f", 0.25, 0.5, 0.0607], ["O", "2f", 0.25, 0.5, 0.4357], ["O", "2f", 0.25, 0.5, 0.7494], ["O", "4i", 0.0695, 0, 0.8923], ["O", "4i", 0.0696, 0, 0.6064]], "relaxed_in": "r²SCAN", "starting_structure": "a guess, made by putting other elements into another crystal's structure, and relaxing or resizing it with learned potentials"}, "ground_state": {"method": "r²SCAN", "program": "dft", "energy_above_hull_meV_per_atom": 0, "band_gap_eV": 0.38, "band_gap_with_spin_orbit_eV": 0.22, "magnetic_order": "antiferromagnetic"}, "run_times": {"this_property": ["HSE06 single point with band energies, 2 runs (44 atoms, 15 k-points, bands at 5 k-points, spin-polarised): 8.2 to 14 min each on 32 vCPUs.", "PBEsol+U single point, 2 runs (44 atoms, 6 k-points, spin-polarised): 60 to 61 s each on 4 vCPUs (AMD EPYC).", "PBEsol+U search for the lowest filling of the orbitals (44 atoms, 6 k-points, spin-polarised, light settings): 2.8 min on 16 vCPUs (AMD EPYC).", "Together these used 13 vCPU-hours."]}}